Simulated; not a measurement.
{"property": "formation energy and charge levels of a defect in a 2D semiconductor or insulator", "host": "monolayer MoS₂ (2H) under 2% biaxial compression", "formula": "MoS2", "defect": "Mo on a site of S", "symbol": "Mo_S", "series": ["Atoms on a site of S, in monolayer MoS₂ under 2% biaxial compression, with what is put in changing", "Mo_S in monolayer MoS₂, with the biaxial strain changing"], "method": "Plane-wave PAW DFT in our DFT code, on a free-standing monolayer that repeats only in its plane, with no symmetry and no vibrations. r²SCAN+rVV10 made 107 rough relaxations in a cell of 48 sites at one k-point, from different sites, remade bonds, random moves and net spins, and from the lowest neutral shapes among 120 relaxations in the learned potential PET-MAD and in another. r²SCAN+rVV10 relaxed the lowest few at each charge in the main cell of 108 sites at Γ, and HSE06, which has no dispersion here, relaxed the lowest few of those, and each charge's shape at the next. r²SCAN+rVV10 also tried HSE06's lowest. rev-vdW-DF2 relaxed only r²SCAN+rVV10's lowest, or failing that HSE06's. Each of these three functionals has its own lattice, which is strained and held. Forces were brought under 0.025 eV/Å. The charges from −2 to +2 were tried. The screened hybrid is a single point on HSE06's structure. It is r²SCAN with a share of exact exchange that follows the sheet's calculated screening, from 6% at short range to 100% at long range. Spin–orbit coupling is only in the values that name it, which are single points with any moment along the normal. Each listed charge's lowest state in the main cell was tested by our DFT code's search for lower electronic states. A charged cell is corrected to a lone defect by our own form of the dielectric-slab correction (after Komsa and others, Phys. Rev. X 4, 031044), with r²SCAN+rVV10's static polarisabilities and the far atoms' potentials.", "lab_check_and_known_error": "This kind missed its lab check for levels, sites and ionisation energies, and passed it for the type of doping. The levels were measured by tunnelling in Mo and W dichalcogenides on substrates, while these sheets are free, and are themselves uncertain by 0.1 to 0.35 eV. With spin–orbit shifts added, HSE06's one-electron levels missed 21 measured depths by 0.30 eV on average (14% of the gap, against a mark of 10%), mostly by being shallower, and ordered 87% of clearly different pairs rightly. Its charge transition levels missed 12 by 0.29 eV (15%), the screened hybrid's by 0.27 (14%), and both ordered only 55% rightly. HSE06 had the measured type of doping in 24 of 26 cases, and the site, shape or spin in 10 of 14, some of them measured on thicker crystals, and two hosts' ionisation energies missed by 3% on average. Before doubtful measurements were set aside those were 25 of 29, 10 of 15 and, for three hosts, 6%. No formation energy was checked against a measurement. In r²SCAN+rVV10, and mostly in Mo and W dichalcogenides, a cell about twice as large moved formation energies and levels by 0.02 eV on average (under 1% of the mean energy or gap), though a shallow carrier's can move by 0.2. In that functional VASP repeated 49 formation energies to 0.02 eV on average (0.7% of their mean size), and 99 levels to under 0.01 eV (0.3% of the gap). In 59 cases from across this kind, a search with three times the starts found an HSE06 state that was over 0.1 eV lower (4% of a typical gap) at 10 of 195 charges, by up to 0.85 eV, though at none in a Mo or W dichalcogenide.", "definitions": "A defect counts as named while its guests stay near their sites and no other atom leaves its own by most of a bond. Other defects of the same atoms, such as swaps, weren't searched in full. Charge transition levels are thermodynamic, between the lowest shapes and spins found at each charge, and include the weakly screened energy of charging a sheet in vacuum. Of the band gaps, only the screened hybrid's and G₀W₀'s have that energy too, so a level just beyond another method's edge (a negative depth) can be inside a free sheet's gap. The screened hybrid's depths can be a few tenths of an eV too large, as its gap is mostly wider than G₀W₀'s and lacks spin–orbit coupling. A substrate or a dielectric would narrow the gap, and make donors and acceptors shallower. A carrier spreads over the cell if its mean weight on the outer half of the atoms is over 60% of that on all. A charge that is only such a carrier isn't counted, and a method that doesn't hold a charge has no value for its levels. A defect that is positive at mid-gap acts as a donor, and one that is negative as an acceptor, while a neutral one may still be a deep trap. There two charges are given where a level lies within 0.1 eV, and a neutral defect's spread carrier counts as given up. The screening length is 2π times the in-plane polarisability. One-electron levels are Kohn–Sham eigenvalues above that method's valence band, aligned by the far atoms with no charge correction. They're among the ten bands on either side of the last filled one, less those that spread over the cell. Without spin or spin–orbit coupling each holds two electrons. HSE06's solid reservoirs have r²SCAN+rVV10's cells, which are scaled to its own minimum unless they hold layers, chains or molecules. In a limit that is rich in one of the host's elements, the monolayer sets the other's, and no further compound is considered. A method in which the monolayer is unstable against its elements has no such limits. Heights count from the bent sheet, and nearest atoms are in Å from the defect's middle, with z along the normal. Moments are Hirshfeld's. A small v is a vacancy.", "notes": ["In HSE06 the level to the charge +2 lies well inside the valence band, and isn't listed.", "At the charge -2, HSE06 didn't hold a further electron at the defect."], "host_values": {"lattice_constants_Å": {"HSE06": [3.087], "r²SCAN+rVV10": [3.109], "rev-vdW-DF2": [3.107]}, "bonds_in_HSE06_Å": {"Mo–S": [2.37]}, "band_gap_eV": {"HSE06": 2.5, "screened hybrid": 3.01, "r²SCAN+rVV10": 2.03, "rev-vdW-DF2": 1.81, "r²SCAN+rVV10 with spin–orbit coupling": 1.92}, "valence_band_from_the_vacuum_eV": {"HSE06": -6.28, "screened hybrid": -6.58, "r²SCAN+rVV10": -6.1, "rev-vdW-DF2": -6.07, "r²SCAN+rVV10 with spin–orbit coupling": -6.03}, "static_screening_length_in_r²SCAN+rVV10_Å": 41.1, "formation_energy_eV_per_formula_unit": {"HSE06": -2.88, "r²SCAN+rVV10": -2.73, "rev-vdW-DF2": -2.64}}, "formation_energy_when_neutral_eV": {"from bcc Mo and α-S": {"HSE06": 4.78, "r²SCAN+rVV10": 5.06, "rev-vdW-DF2": 5.15}, "Mo-rich": {"HSE06": 3.34, "r²SCAN+rVV10": 3.69, "rev-vdW-DF2": 3.83}, "S-rich": {"HSE06": 7.66, "r²SCAN+rVV10": 7.79, "rev-vdW-DF2": 7.78}}, "charge_with_the_Fermi_level_at_mid_gap": {"HSE06": "0", "screened hybrid": "0", "r²SCAN+rVV10": "0", "rev-vdW-DF2": "0"}, "charges_stable_within_the_gap": {"HSE06": [1, 0, -1], "screened hybrid": [1, 0, -1]}, "charge_transition_levels": [{"transition": "(+1/0)", "from_the_vacuum_eV": {"HSE06": -5.65, "screened hybrid": -5.61, "r²SCAN+rVV10": -5.61, "rev-vdW-DF2": -5.59, "r²SCAN+rVV10 with spin–orbit coupling": -5.6}, "above_the_valence_band_eV": {"HSE06": 0.63, "screened hybrid": 0.97, "r²SCAN+rVV10": 0.5, "rev-vdW-DF2": 0.48, "r²SCAN+rVV10 with spin–orbit coupling": 0.43}, "below_the_conduction_band_eV": {"HSE06": 1.87, "screened hybrid": 2.04, "r²SCAN+rVV10": 1.53, "rev-vdW-DF2": 1.33, "r²SCAN+rVV10 with spin–orbit coupling": 1.49}}, {"transition": "(0/-1)", "from_the_vacuum_eV": {"HSE06": -4.59, "screened hybrid": -4.61, "r²SCAN+rVV10": -4.62, "rev-vdW-DF2": -4.55, "r²SCAN+rVV10 with spin–orbit coupling": -4.61}, "above_the_valence_band_eV": {"HSE06": 1.69, "screened hybrid": 1.97, "r²SCAN+rVV10": 1.49, "rev-vdW-DF2": 1.52, "r²SCAN+rVV10 with spin–orbit coupling": 1.42}, "below_the_conduction_band_eV": {"HSE06": 0.81, "screened hybrid": 1.05, "r²SCAN+rVV10": 0.54, "rev-vdW-DF2": 0.29, "r²SCAN+rVV10 with spin–orbit coupling": 0.51}}], "agreement_of_the_methods": "HSE06, r²SCAN+rVV10 and rev-vdW-DF2 agree on the sign of the formation energy from the elements, and span 0.37 eV, or 7% of the largest. HSE06, screened hybrid, r²SCAN+rVV10 and rev-vdW-DF2 agree on its charge at mid-gap. From the vacuum, the 4 functionals' (+1/0) levels span 0.06 eV, or 2% of HSE06's gap. From the vacuum, the 4 functionals' (0/-1) levels span 0.07 eV, or 3% of HSE06's gap.", "states": [{"charge": 1, "method": "HSE06", "net_spin_μB": 1, "structure": "One Mo lies 0.30 Å outwards and 0.53 Å sideways from a site of S, with 4 S at 2.51 (×2), 2.99 and 3.02 Å and 4 Mo at 2.55 (×2), 2.89 and 3.56 Å.", "largest_moments_μB": ["Mo 1.04", "Mo -0.07", "Mo -0.07", "Mo 0.06", "Mo -0.06"], "Bader_charges_e": ["Mo +0.72"], "one_electron_levels_in_the_gap_eV": {"HSE06": ["1.59: up, empty, 74% on Mo, 26% on S", "1.67: up, empty, 83% on Mo, 17% on S", "2.11: up, empty, 68% on Mo, 32% on S", "2.21: up, empty, 68% on Mo, 32% on S", "1.80: down, empty, 73% on Mo, 27% on S", "2.03: down, empty, 73% on Mo, 27% on S", "2.21: down, empty, 77% on Mo, 23% on S", "2.29: down, empty, 67% on Mo, 33% on S", "2.36: down, empty, 75% on Mo, 25% on S"], "r²SCAN+rVV10 with spin–orbit coupling": ["1.02 (×2): empty", "1.15: empty", "1.45: empty", "1.59 (×2): empty", "1.69: empty", "1.78 (×2): empty", "1.88: empty"]}, "charge_correction_eV": 0.85, "nearest_atoms": ["Mo 0.00 0.00 1.74", "Mo 1.90 1.11 -0.12", "S -1.05 -2.26 1.49", "S -2.49 0.24 1.50", "Mo 0.43 -1.50 -0.27", "Mo -1.09 1.14 -0.27", "S 1.93 -2.27 1.44", "S -1.01 2.83 1.44", "S 1.93 2.86 1.49", "S 3.43 0.27 1.49", "S 0.45 0.27 -1.82", "Mo -2.63 -1.50 -0.13"]}, {"charge": 0, "method": "HSE06", "net_spin_μB": 2, "structure": "One Mo lies 0.35 Å outwards and 0.10 Å sideways from a site of S, with 3 Mo at 2.61, 2.66 and 2.71 Å and 6 S at 2.90 (×2), 2.96, 3.01, 3.06 and 3.10 Å.", "largest_moments_μB": ["Mo 2.12", "Mo -0.20", "Mo -0.18", "Mo -0.15", "Mo 0.06", "Mo 0.06", "Mo 0.06"], "Bader_charges_e": ["Mo +0.64"], "one_electron_levels_in_the_gap_eV": {"HSE06": ["0.24: up, filled, 77% on Mo, 23% on S", "0.27: up, filled, 77% on Mo, 23% on S", "1.82: up, empty, 81% on Mo, 19% on S", "2.39 (×2): up, empty, 64% on Mo, 36% on S", "0.15: down, filled, 74% on Mo, 26% on S"], "r²SCAN+rVV10 with spin–orbit coupling": ["0.13: filled", "0.44: filled", "0.55: filled", "1.15: empty", "1.84 (×2): empty", "1.88 (×2): empty"]}, "nearest_atoms": ["Mo 0.00 0.00 1.80", "Mo 1.62 0.88 -0.19", "Mo 0.08 -1.74 -0.20", "Mo -1.42 0.86 -0.22", "S -2.87 -0.03 1.45", "S -1.34 2.55 1.47", "S 1.58 -2.54 1.48", "S -1.41 -2.58 1.45", "S 3.08 0.01 1.47", "S 1.60 2.59 1.46", "S 0.11 0.00 -1.79"], "next_states_found": [{"higher_by_eV": {"HSE06": 0.34}, "net_spin_μB": 4, "structure": "One Mo lies 0.58 Å outwards and 0.24 Å sideways from a site of S, with 3 Mo at 2.74 and 2.89 (×2) Å and 4 S at 2.84 (×2) and 3.02 (×2) Å."}]}, {"charge": -1, "method": "HSE06", "net_spin_μB": 3, "structure": "One Mo lies 0.45 Å outwards from a site of S, with 3 Mo at 2.74 Å and 6 S at 3.01 Å.", "largest_moments_μB": ["Mo 3.09", "Mo -0.22", "Mo -0.22", "Mo -0.22", "Mo 0.07", "Mo 0.07", "Mo 0.07"], "Bader_charges_e": ["Mo +0.58"], "one_electron_levels_in_the_gap_eV": {"HSE06": ["0.18 (×2): up, filled, 77% on Mo, 23% on S", "0.59 (×2): up, filled, 80% on Mo, 20% on S", "0.90: up, filled, 81% on Mo, 19% on S", "0.56 (×2): down, filled, 73% on Mo, 27% on S"], "r²SCAN+rVV10 with spin–orbit coupling": ["0.08: filled", "0.20: filled", "0.46 (×2): filled", "0.76: filled", "0.88: filled", "1.00: filled"]}, "charge_correction_eV": 0.73, "nearest_atoms": ["Mo 0.00 0.00 1.91", "Mo 0.00 -1.77 -0.19", "Mo -1.53 0.88 -0.19", "Mo 1.53 0.88 -0.19", "S 1.49 -2.57 1.47", "S 2.97 -0.01 1.47", "S 1.48 2.58 1.47", "S -2.97 -0.01 1.47", "S -1.49 -2.57 1.47", "S -1.48 2.58 1.47", "S 0.00 0.00 -1.75"]}], "lowest_neutral_shapes_of_the_search": [{"method": "r²SCAN+rVV10, roughly, in the small cell", "above_the_lowest_eV": 0.0, "net_spin_μB": 2, "structure": "One Mo lies 0.34 Å outwards and 0.17 Å sideways from a site of S, with 3 Mo at 2.59, 2.66 and 2.73 Å and 4 S at 2.85, 2.87, 2.96 and 3.08 Å."}, {"method": "r²SCAN+rVV10, roughly, in the small cell", "above_the_lowest_eV": 0.56, "net_spin_μB": 0, "structure": "One Mo lies 0.39 Å outwards and 0.63 Å sideways from a site of S, with 3 S at 2.42 (×2) and 3.05 Å and 3 Mo at 2.45, 2.87 and 2.90 Å."}, {"method": "r²SCAN+rVV10, roughly, in the small cell", "above_the_lowest_eV": 0.79, "net_spin_μB": 0, "structure": "One Mo lies 1.06 Å sideways from a site of S, with 4 Mo at 2.29, 2.63, 3.08 and 3.20 Å and 3 S at 2.36, 2.51 and 2.53 Å. Of the host's atoms, these have drawn apart: Mo–S from 2.39 to 3.23 Å."}], "run_times": ["r²SCAN+rVV10 single point in our DFT code (48 atoms): 12 s on 4 vCPUs (AMD EPYC).", "r²SCAN+rVV10 rough relaxations of the search, up to eight in turn, in our DFT code, 26 runs (48 atoms): 55 to 1,883 s each on 4 vCPUs (AMD EPYC, Intel Xeon).", "relaxations with a learned potential, and not DFT (48 atoms): 11 s on one shared H100.", "relaxations with the learned potential PET-MAD, and not DFT (48 atoms): 104 s on 16 vCPUs (Intel Xeon).", "r²SCAN+rVV10 single point in our DFT code, 6 runs (108 atoms): 25 to 146 s each on 16 vCPUs (AMD EPYC, Intel Xeon).", "r²SCAN+rVV10 relaxation in our DFT code, 13 runs (108 atoms): 57 to 450 s each on 16 vCPUs (AMD EPYC, AMD EPYC 9755, Intel Xeon).", "HSE06 single point in our DFT code (108 atoms): 11 s on one H200.", "HSE06 relaxation in our DFT code, 10 runs (108 atoms): 193 to 822 s each on 16 vCPUs (AMD EPYC, Intel Xeon, Intel Xeon 6975P-C).", "HSE06 search for a lower electronic state in our DFT code, 4 runs (108 atoms): 28 to 52 s each on one H100.", "r²SCAN+rVV10 search for a lower electronic state in our DFT code, 4 runs (108 atoms): 126 to 343 s each on 16 vCPUs (AMD EPYC, Intel Xeon).", "screened hybrid single point in our DFT code (108 atoms): 22 s on one H200.", "screened hybrid single point with a search for a lower electronic state in our DFT code, 4 runs (108 atoms): 37 to 84 s each on one H100.", "rev-vdW-DF2 single point in our DFT code (108 atoms): 20 s on 16 vCPUs (AMD EPYC).", "rev-vdW-DF2 relaxation with a search for a lower electronic state in our DFT code, 4 runs (108 atoms): 49 to 451 s each on 16 vCPUs (AMD EPYC, Intel Xeon).", "r²SCAN+rVV10 spin–orbit single point in our DFT code (108 atoms): 13 s on one H200.", "r²SCAN+rVV10 spin–orbit single point with a search for a lower electronic state in our DFT code, 4 runs (108 atoms): 19 to 48 s each on one H100."]}